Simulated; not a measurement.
{"series": "Guests put into the same voids of amorphous NbN, in which only the guest changes", "guest": "B", "host": "amorphous NbN", "what": "One extra B atom, put in turn into each cell's roomiest void and the roomiest that lies 4.5 Å or more from that, and the lowest way that was found out of the place in which it comes to rest. That can be the site of a host atom, which it has pushed away. These are single hops, often uphill or with neighbours moving too, and not a path across the film.", "method": "Plane-wave PAW DFT in our DFT code, in neutral cells at the host's own lattice, with a Gaussian smearing of 0.1 eV and no vibrational terms. r²SCAN relaxed the atoms to about 0.025 eV/Å, and ran climbing-image elastic bands to 0.06, at the one k-point (¼, ¼, ¼) and without the program's default test that a top has only one unstable direction. Its energies are single points with a search for lower electronic states, on a shifted 2×2×2 mesh, with a smooth cutoff centred on 510 eV, and are extrapolated to no smearing. PBEsol and RPBE have the same structures, scaled to the host's volume in that functional, with no relaxation or search of their own, so a very low barrier can come out negative. They start from r²SCAN's state, or for a foreign guest from V to Ni afresh, with a moment on it.", "search": "The learned potential PET-MAD-S 1.6 let the guest fall, up to six times, to any lower state that it found within 2 Å or behind a barrier under 0.3 eV. It then pulled it in up to 16 directions until it rested in a well 2 Å or more away, and relaxed up to six of those paths. r²SCAN ran up to four of the lowest. From r²SCAN's start, another learned potential then made bands to up to 32 points around the guest, and r²SCAN ran up to three of the lowest. Where r²SCAN met a lower start, both searches proposed again from there, for up to six rounds in all. r²SCAN's lowest band from the last start that moves the guest 1.8 Å or more is given, with any that ends in a well preferred.", "definitions": "The solution energy is the cell's with the guest, less the host's and that of an atom of the guest's element. Where the host relaxed to a lower state once the guest was taken out, that state is the reference (host_settled_by_eV). The barrier is the path's top over its start, and the top over the element is the sum of those two. Any settling of the glass along the path counts in its top and end. An element's reference is its crystal, relaxed in each functional: α-rhombohedral B. A rate is (kT/h) exp(−barrier/kT), with that prefactor assumed, for a guest that is already at the start. It ignores the hop back, and so is no rate of diffusion. Neighbours lie within 0.45 Å of the sum of the two covalent radii. Charges and volumes are Bader's, and are null where the program warned of unstable basins at or beside the guest, and for Be, whose charges proved erratic. Moments are Hirshfeld's, and in a host that is otherwise no magnet a small one on the cell alone may be an artefact. atoms_near lists those within 3.6 Å of the guest, by their x, y and z from it in Å. band is at the one k-point, and gives each image's distance of the guest from its start in Å, and its energy in eV. Of the other bands, an unfinished one was usually stopped as too high, so its top is no saddle, and one to no well ends under 0.05 eV below its top. band's_warnings are the program's own codes. estimated_change_at_a_relaxed_volume_eV comes from the pressures and the bulk modulus, and isn't included in any value.", "lab_check": "This missed its check. It rests on three loose measurements of Cu's activation energy, with a mark of 25% on average. The last probably includes the energy of solution, and our mean top over the element is 58% under it. We found no value that we could use for amorphous Ta–N, Ta–Si–N, Ti–Si–N, W–N or a carbide. In 32 scored cases in metallic glasses the same barrier was on average 53% off, and too low in all. So these single hops' barriers and rates shouldn't be taken for those of long-range diffusion. No solution energy was checked.", "known_errors": "Sites differ, so in nitrides and carbides a case's mean solution energy has a standard error of about 0.24 eV (34% of its typical size), and its mean barrier one of 0.23 eV (18%). In other hosts those are 0.16 eV (26%) and 0.18 eV (16%). A missed path leaves a barrier too high, and a missed site leaves a solution energy too high and usually its barrier too low. A settling of the glass that no run exposed counts as binding, and leaves a solution energy too low. The later rounds of the search lowered the first round's top by over 0.1 eV in 161 of 791 voids. In 5% of hops the motion across the top is chiefly the host's, so the barrier of the guest's own step may differ. In 15 cases, a search twice as hard from another seed moved 90 solution energies by a mean of 0.24 eV (31% of their mean size): 22 down and 14 up by over 0.1 eV, and at worst by 2.0. It moved 88 barriers by a mean of 0.29 eV (22% of their mean size): 22 down and 24 up by over 0.1 eV, and at worst by 2.5. It moved those 15 cases' mean barriers by a mean of 0.16 eV (12% of their mean size). Going from the one k-point to the mesh moved 1309 barriers of voids and vacancies by a mean of 0.05 eV (5% of their mean size), and a 3×3×3 mesh then moved 16 voids' barriers by a mean of 0.02 eV (1% of their mean size). VASP's r²SCAN, on the same structures, differed from 23 barriers by a mean of 0.005 eV (0.5% of their mean size). The test of a top's order left 13 voids' barriers unchanged, 12 of them in metallic glasses. Three more, in trial cells of nitrides, gave no comparison, as the repeat found a lower start. No larger cell was tried.", "the_host": {"cells": "3 periodic cells with no surface, chosen from four or five for a low energy and no strong Bragg peak, though so small a cell can be partly ordered or demixed. Learned potentials quenched them from the melt (NEP89, under 1 GPa, at about 100 K/ps; PET-MAD-S 1.6 at about 200 K/ps), with springs to keep hot anions from pairing. The learned PET-MAD-S 1.6 annealed each briefly and kept whichever of 500 or more local disturbances, swaps of unlike atoms among them, lowered it, and r²SCAN relaxed it to about zero stress. Such a glass can still settle further, and a deposited film can be more porous, less pure or crystalline.", "atoms_in_a_cell": {"N": 56, "Nb": 56}, "in_r²SCAN_without_spin": {"density_g_cm3": 7.47, "one_cell's_rough_bulk_modulus_GPa": 240, "states_at_the_Fermi_level_per_eV_and_atom": 0.36, "mean_Bader_charges_e": {"N": -1.64, "Nb": 1.64}}}, "over_the_voids": {"solution_energy_eV": {"count": 6, "mean": {"r²SCAN": 0.33, "PBEsol": 0.14, "RPBE": 0.41}, "r²SCAN's_range": [-0.11, 0.67], "r²SCAN's_standard_error": 0.13, "methods'_agreement_beyond_0.05_eV": {"on_each_member's_sign": {"agree": 4, "disagree": 1, "too_close_to_tell": 1}, "on_each_pair's_order": {"agree": 14, "disagree": 0, "too_close_to_tell": 1}}}, "barrier_eV": {"count": 6, "mean": {"r²SCAN": 1.26, "PBEsol": 1.36, "RPBE": 1.16}, "r²SCAN's_range": [0.76, 2.14], "r²SCAN's_standard_error": 0.19, "methods'_agreement_beyond_0.05_eV": {"on_each_member's_sign": {"agree": 6, "disagree": 0}, "on_each_pair's_order": {"agree": 13, "disagree": 0, "too_close_to_tell": 2}}}, "top_over_the_element_eV": {"count": 6, "mean": {"r²SCAN": 1.59, "PBEsol": 1.51, "RPBE": 1.57}, "r²SCAN's_range": [1.16, 2.4], "r²SCAN's_standard_error": 0.19, "methods'_agreement_beyond_0.05_eV": {"on_each_member's_sign": {"agree": 6, "disagree": 0}, "on_each_pair's_order": {"agree": 12, "disagree": 1, "too_close_to_tell": 2}}}}, "voids": [{"cell": 1, "solution_energy_eV": {"r²SCAN": 0.25, "PBEsol": 0.18, "RPBE": 0.36}, "barrier_eV": {"r²SCAN": 2.14, "PBEsol": 2.31, "RPBE": 1.98}, "top_over_the_element_eV": {"r²SCAN": 2.4, "PBEsol": 2.5, "RPBE": 2.34}, "end_over_start_eV": {"r²SCAN": -0.04, "PBEsol": -0.11, "RPBE": 0.02}, "log10_of_the_hop's_rate_per_s": {"100 °C": {"r²SCAN": -16.1, "PBEsol": -18.4, "RPBE": -13.9, "spread": 4.5}, "400 °C": {"r²SCAN": -2.9, "PBEsol": -4.2, "RPBE": -1.7, "spread": 2.5}}, "in_r²SCAN": {"start's_distance_from_the_void_Å": 0.7, "at_the_start": {"neighbours": {"N": {"count": 2, "shortest_Å": 1.45, "mean_Å": 1.47}, "Nb": {"count": 5, "shortest_Å": 2.37, "mean_Å": 2.53}}, "charge_e": 0.96, "volume_Å³": 5.7, "moment_μB": 0.0, "atoms_near": "N 0.41 -0.24 1.37; N -0.61 1.32 -0.26; Nb 0.97 1.02 -1.91; Nb 2.36 -0.39 0.35; Nb -1.86 0.27 -1.71; Nb 0.70 -1.91 -1.58; N -2.63 -0.63 0.12; Nb 0.88 2.21 1.37; N 2.24 1.60 -0.18; N -0.21 -2.92 0.04; Nb -2.43 1.28 1.15; N 2.34 -0.51 -1.88; Nb 0.84 -2.46 1.67; N -1.23 -1.71 -2.47; Nb -2.00 -2.53 -0.68; N -0.85 2.00 2.50; Nb -0.55 -0.04 3.31"}, "host_atoms_displaced_over_1_Å_at_the_start": {}, "rise_in_the_cell's_pressure_on_insertion_GPa": 0.37, "estimated_change_at_a_relaxed_volume_eV": {"solution_energy": 0.0, "barrier": -0.06}, "at_the_top": {"neighbours": {"N": {"count": 1, "shortest_Å": 1.38, "mean_Å": 1.38}, "Nb": {"count": 3, "shortest_Å": 2.08, "mean_Å": 2.1}}, "charge_e": 0.28, "volume_Å³": 8.2, "moment_μB": 0.0, "atoms_near": "N -1.00 -0.94 -0.13; Nb -0.08 -0.02 -2.08; Nb 0.23 -0.46 2.04; Nb 1.55 1.41 0.24; N 0.04 1.86 1.70; N 0.86 -2.32 1.10; N 1.49 1.39 -2.07; N 2.16 0.43 1.98; Nb -2.87 -0.69 -0.84; Nb -0.43 -3.04 -0.46; N 0.06 -2.17 -2.39; N -1.60 -0.22 2.92; N -2.11 0.18 -2.62; Nb 0.08 2.93 -1.99; Nb 3.01 -0.05 -1.94; N -3.36 1.25 -0.05"}, "moving_most_across_the_top": "the guest", "at_the_end": {"neighbours": {"N": {"count": 2, "shortest_Å": 1.5, "mean_Å": 1.51}, "Nb": {"count": 8, "shortest_Å": 2.44, "mean_Å": 2.66}}, "charge_e": 0.81, "volume_Å³": 6.2, "moment_μB": 0.0}, "jump_Å": 4.15, "neighbours_left_behind": 5, "other_atoms_that_moved_over_1_Å": [], "band": [[0.0, 0.0], [0.9, 1.25], [1.3, 1.38], [2.1, 2.21], [3.0, 1.52], [2.8, 1.94], [2.2, 1.85], [2.5, 1.92], [3.1, 1.7], [3.5, 1.2], [4.2, -0.02]], "other_bands'_tops_eV": ["2.21", "2.48 (unfinished)", "2.49 (unfinished)", "2.51 (unfinished)", "2.83 (unfinished)"], "moved_with_spin": false, "rise_in_the_cell's_pressure_from_start_to_top_GPa": 1.41}}, {"cell": 1, "solution_energy_eV": {"r²SCAN": 0.54, "PBEsol": 0.28, "RPBE": 0.58}, "barrier_eV": {"r²SCAN": 1.13, "PBEsol": 1.25, "RPBE": 0.97}, "top_over_the_element_eV": {"r²SCAN": 1.67, "PBEsol": 1.52, "RPBE": 1.55}, "end_over_start_eV": {"r²SCAN": 0.64, "PBEsol": 0.82, "RPBE": 0.47}, "log10_of_the_hop's_rate_per_s": {"100 °C": {"r²SCAN": -2.3, "PBEsol": -4.0, "RPBE": -0.2, "spread": 3.8}, "400 °C": {"r²SCAN": 4.7, "PBEsol": 3.8, "RPBE": 5.9, "spread": 2.1}}, "in_r²SCAN": {"start's_distance_from_the_void_Å": 0.2, "at_the_start": {"neighbours": {"N": {"count": 3, "shortest_Å": 1.51, "mean_Å": 1.53}, "Nb": {"count": 5, "shortest_Å": 2.57, "mean_Å": 2.66}}, "charge_e": 1.78, "volume_Å³": 3.1, "moment_μB": 0.0}, "host_atoms_displaced_over_1_Å_at_the_start": {}, "rise_in_the_cell's_pressure_on_insertion_GPa": 0.16, "estimated_change_at_a_relaxed_volume_eV": {"solution_energy": 0.0, "barrier": -0.04}, "at_the_top": {"neighbours": {"N": {"count": 2, "shortest_Å": 1.43, "mean_Å": 1.44}, "Nb": {"count": 4, "shortest_Å": 2.25, "mean_Å": 2.48}}, "charge_e": 1.53, "volume_Å³": 3.8, "moment_μB": 0.0, "atoms_near": "N 1.33 0.04 -0.53; N -0.81 -0.90 0.80; N -1.59 1.06 -0.93; Nb -1.46 1.22 1.20; Nb 1.55 1.36 1.24; Nb -0.83 -2.02 -1.07; Nb 2.17 -1.61 0.84; N -0.04 2.81 0.60; N 0.07 1.03 2.79; N -0.28 -1.03 -2.88; N -2.81 -1.05 -0.96; Nb 1.86 -1.09 -2.52; N 0.62 -3.31 0.05; Nb -2.15 0.06 -2.71; Nb -0.74 -2.92 1.78; Nb -3.04 -1.37 1.12"}, "moving_most_across_the_top": "the guest", "at_the_end": {"neighbours": {"N": {"count": 2, "shortest_Å": 1.45, "mean_Å": 1.46}, "Nb": {"count": 4, "shortest_Å": 2.27, "mean_Å": 2.39}}, "charge_e": 1.03, "volume_Å³": 5.7, "moment_μB": 0.0}, "jump_Å": 2.35, "neighbours_left_behind": 6, "other_atoms_that_moved_over_1_Å": ["N 1.6", "N 1.1", "N 1.0"], "band": [[0.0, 0.0], [0.4, 0.22], [0.9, 0.48], [0.8, 0.29], [0.9, 0.54], [0.9, 0.93], [1.3, 1.04], [1.6, 0.62], [1.9, 1.12], [2.4, 0.77], [2.4, 0.66]], "other_bands'_tops_eV": ["1.16", "1.39", "1.38 (unfinished)", "2.11 (unfinished)"], "moved_with_spin": false, "rise_in_the_cell's_pressure_from_start_to_top_GPa": 1.28}}, {"cell": 2, "solution_energy_eV": {"r²SCAN": -0.11, "PBEsol": -0.33, "RPBE": 0.01}, "barrier_eV": {"r²SCAN": 1.33, "PBEsol": 1.33, "RPBE": 1.15}, "top_over_the_element_eV": {"r²SCAN": 1.22, "PBEsol": 1.0, "RPBE": 1.16}, "end_over_start_eV": {"r²SCAN": 1.05, "PBEsol": 1.22, "RPBE": 0.85}, "log10_of_the_hop's_rate_per_s": {"100 °C": {"r²SCAN": -5.0, "PBEsol": -5.0, "RPBE": -2.6, "spread": 2.4}, "400 °C": {"r²SCAN": 3.2, "PBEsol": 3.2, "RPBE": 4.5, "spread": 1.3}}, "in_r²SCAN": {"start's_distance_from_the_void_Å": 2.7, "at_the_start": {"neighbours": {"N": {"count": 1, "shortest_Å": 1.46, "mean_Å": 1.46}, "Nb": {"count": 6, "shortest_Å": 2.3, "mean_Å": 2.43}}, "charge_e": -0.07, "volume_Å³": 8.7, "moment_μB": 0.0, "atoms_near": "N 0.21 1.44 -0.01; Nb -0.31 -1.65 -1.57; Nb 1.50 -1.36 1.10; Nb 1.99 0.73 -0.94; Nb -1.30 -1.68 1.18; Nb -0.97 1.34 -1.79; N 0.80 -0.12 -2.62; Nb -1.50 2.04 1.21; N 0.22 -0.96 2.65; N -2.40 0.12 1.55; N 0.23 -2.88 0.14; N -2.35 -1.67 -1.14; N 3.09 0.03 0.69"}, "host_atoms_displaced_over_1_Å_at_the_start": {}, "rise_in_the_cell's_pressure_on_insertion_GPa": -0.05, "estimated_change_at_a_relaxed_volume_eV": {"solution_energy": 0.0, "barrier": 0.0}, "at_the_top": {"neighbours": {"N": {"count": 2, "shortest_Å": 1.53, "mean_Å": 1.74}, "Nb": {"count": 4, "shortest_Å": 2.17, "mean_Å": 2.28}}, "charge_e": 0.15, "volume_Å³": 7.8, "moment_μB": 0.0}, "moving_most_across_the_top": "the guest", "at_the_end": {"neighbours": {"N": {"count": 1, "shortest_Å": 1.42, "mean_Å": 1.42}, "Nb": {"count": 5, "shortest_Å": 2.14, "mean_Å": 2.34}}, "charge_e": -0.07, "volume_Å³": 8.7, "moment_μB": 0.0}, "jump_Å": 2.13, "neighbours_left_behind": 4, "other_atoms_that_moved_over_1_Å": [], "band": [[0.0, 0.0], [0.5, 0.36], [0.9, 0.51], [1.0, 0.65], [1.4, 1.1], [1.8, 1.35], [2.1, 0.95]], "other_bands'_tops_eV": ["1.35", "1.79", "2.14", "2.27", "1.53 (unfinished)"], "moved_with_spin": false, "rise_in_the_cell's_pressure_from_start_to_top_GPa": 0.57}}, {"cell": 2, "solution_energy_eV": {"r²SCAN": 0.59, "PBEsol": 0.43, "RPBE": 0.7}, "barrier_eV": {"r²SCAN": 0.76, "PBEsol": 0.96, "RPBE": 0.87}, "top_over_the_element_eV": {"r²SCAN": 1.35, "PBEsol": 1.39, "RPBE": 1.58}, "end_over_start_eV": {"r²SCAN": -0.41, "PBEsol": 0.14, "RPBE": -0.16}, "log10_of_the_hop's_rate_per_s": {"100 °C": {"r²SCAN": 2.7, "PBEsol": -0.1, "RPBE": 1.1, "spread": 2.8}, "400 °C": {"r²SCAN": 7.5, "PBEsol": 6.0, "RPBE": 6.6, "spread": 1.5}}, "in_r²SCAN": {"start's_distance_from_the_void_Å": 1.6, "at_the_start": {"neighbours": {"N": {"count": 1, "shortest_Å": 1.51, "mean_Å": 1.51}, "Nb": {"count": 6, "shortest_Å": 2.21, "mean_Å": 2.41}}, "charge_e": -0.32, "volume_Å³": 8.7, "moment_μB": 0.0}, "host_atoms_displaced_over_1_Å_at_the_start": {}, "rise_in_the_cell's_pressure_on_insertion_GPa": -0.2, "estimated_change_at_a_relaxed_volume_eV": {"solution_energy": 0.0, "barrier": 0.0}, "at_the_top": {"neighbours": {"N": {"count": 1, "shortest_Å": 1.71, "mean_Å": 1.71}, "Nb": {"count": 5, "shortest_Å": 2.12, "mean_Å": 2.35}}, "charge_e": -0.52, "volume_Å³": 10.2, "moment_μB": 0.0}, "moving_most_across_the_top": "the guest", "at_the_end": {"neighbours": {"Nb": {"count": 6, "shortest_Å": 2.15, "mean_Å": 2.31}}, "charge_e": -1.28, "volume_Å³": 12.0, "moment_μB": 0.0}, "jump_Å": 2.24, "neighbours_left_behind": 4, "other_atoms_that_moved_over_1_Å": ["N 1.4"], "band": [[0.0, 0.0], [0.0, 0.17], [0.3, 0.35], [0.5, 0.32], [0.7, 0.54], [1.1, 0.73], [1.4, 0.73], [2.0, -0.12], [2.2, -0.42]], "other_bands'_tops_eV": ["1.18 (unfinished)", "1.23 (unfinished)", "1.60 (unfinished)"], "moved_with_spin": false, "rise_in_the_cell's_pressure_from_start_to_top_GPa": 0.46}}, {"cell": 3, "solution_energy_eV": {"r²SCAN": 0.67, "PBEsol": 0.42, "RPBE": 0.69}, "end_over_start_eV": {"PBEsol": -0.25, "RPBE": -0.19}, "log10_of_the_hop's_rate_per_s": {"100 °C": {"r²SCAN": -1.7, "PBEsol": -2.0, "RPBE": -0.1, "spread": 1.9}, "400 °C": {"r²SCAN": 5.0, "PBEsol": 4.9, "RPBE": 5.9, "spread": 1.0}}, "in_r²SCAN": {"start's_distance_from_the_void_Å": 2.0, "at_the_start": {"neighbours": {"N": {"count": 3, "shortest_Å": 1.46, "mean_Å": 1.47}, "Nb": {"count": 3, "shortest_Å": 2.4, "mean_Å": 2.43}}, "charge_e": 2.15, "volume_Å³": 2.2, "moment_μB": 0.0}, "host_atoms_displaced_over_1_Å_at_the_start": {}, "rise_in_the_cell's_pressure_on_insertion_GPa": 0.65, "estimated_change_at_a_relaxed_volume_eV": {"solution_energy": -0.01, "barrier": -0.01}, "at_the_top": {"neighbours": {"N": {"count": 2, "shortest_Å": 1.38, "mean_Å": 1.41}, "Nb": {"count": 4, "shortest_Å": 2.21, "mean_Å": 2.43}}, "charge_e": 1.51, "volume_Å³": 3.9, "moment_μB": 0.0}, "moving_most_across_the_top": "the guest", "at_the_end": {"neighbours": {"N": {"count": 2, "shortest_Å": 1.45, "mean_Å": 1.51}, "Nb": {"count": 6, "shortest_Å": 2.17, "mean_Å": 2.52}}, "charge_e": 0.76, "volume_Å³": 6.6, "moment_μB": 0.0}, "jump_Å": 2.65, "neighbours_left_behind": 4, "other_atoms_that_moved_over_1_Å": [], "band": [[0.0, 0.0], [0.1, 0.05], [0.2, 0.22], [0.8, 1.07], [1.3, 0.99], [2.0, 0.66], [2.6, -0.27]], "other_bands'_tops_eV": ["1.07", "1.07", "1.17", "1.40 (unfinished)", "1.82 (unfinished)"], "moved_with_spin": false, "rise_in_the_cell's_pressure_from_start_to_top_GPa": 0.23}}, {"cell": 3, "solution_energy_eV": {"r²SCAN": 0.02, "PBEsol": -0.12, "RPBE": 0.1}, "barrier_eV": {"r²SCAN": 1.14, "PBEsol": 1.23, "RPBE": 1.05}, "top_over_the_element_eV": {"r²SCAN": 1.16, "PBEsol": 1.11, "RPBE": 1.15}, "end_over_start_eV": {"r²SCAN": 0.96, "PBEsol": 1.2, "RPBE": 0.91}, "log10_of_the_hop's_rate_per_s": {"100 °C": {"r²SCAN": -2.4, "PBEsol": -3.7, "RPBE": -1.3, "spread": 2.4}, "400 °C": {"r²SCAN": 4.6, "PBEsol": 3.9, "RPBE": 5.3, "spread": 1.4}}, "in_r²SCAN": {"start's_distance_from_the_void_Å": 2.7, "at_the_start": {"neighbours": {"N": {"count": 1, "shortest_Å": 1.44, "mean_Å": 1.44}, "Nb": {"count": 5, "shortest_Å": 2.24, "mean_Å": 2.4}}, "charge_e": -0.04, "volume_Å³": 9.4, "moment_μB": 0.0, "atoms_near": "N -1.38 0.37 0.17; Nb 1.76 1.37 -0.17; Nb -0.39 0.36 2.18; Nb 1.28 -1.78 0.54; Nb -1.12 1.07 -1.83; N -0.81 -2.69 0.04; N 0.11 2.63 -0.98; Nb -2.46 -1.45 -0.39; N -1.60 -1.03 -2.22; N 3.04 -0.31 0.29; N 1.53 -2.22 -1.59; N 0.83 -1.19 2.84; N 2.23 1.14 -2.15; N 0.11 0.59 -3.32; Nb -0.87 -2.50 2.13; Nb -3.05 1.46 0.69; Nb 0.26 -1.58 -3.19"}, "host_atoms_displaced_over_1_Å_at_the_start": {}, "rise_in_the_cell's_pressure_on_insertion_GPa": 0.69, "estimated_change_at_a_relaxed_volume_eV": {"solution_energy": -0.01, "barrier": -0.02}, "at_the_top": {"neighbours": {"N": {"count": 1, "shortest_Å": 1.42, "mean_Å": 1.42}, "Nb": {"count": 5, "shortest_Å": 2.23, "mean_Å": 2.56}}, "charge_e": 0.4, "volume_Å³": 8.4, "moment_μB": 0.0}, "moving_most_across_the_top": "the guest", "at_the_end": {"neighbours": {"N": {"count": 1, "shortest_Å": 1.43, "mean_Å": 1.43}, "Nb": {"count": 5, "shortest_Å": 2.29, "mean_Å": 2.47}}, "charge_e": 0.06, "volume_Å³": 8.7, "moment_μB": 0.0}, "jump_Å": 2.24, "neighbours_left_behind": 4, "other_atoms_that_moved_over_1_Å": [], "band": [[0.0, 0.0], [0.0, 0.06], [0.1, 0.1], [0.6, 0.77], [1.1, 0.85], [1.2, 0.84], [1.4, 0.88], [1.8], [2.2, 1.13]], "other_bands'_tops_eV": ["1.42", "1.42 (unfinished)", "1.75 (unfinished)", "1.78 (unfinished)", "1.93 (unfinished)"], "moved_with_spin": false, "rise_in_the_cell's_pressure_from_start_to_top_GPa": 0.44}}], "run_times": ["a search for paths on the learned potential PET-MAD-S 1.6 (113 atoms): 3,393 s on 16 vCPUs (AMD EPYC).", "r²SCAN relaxations and elastic bands in our DFT code, for a guest in a void, 12 runs (113 atoms): 41 to 82 s each on one H100.", "searches for saddles and their ends with a learned potential, and not DFT, 6 runs (113 atoms): 110 to 233 s each on one shared H100.", "searches for lower electronic states, and single points in r²SCAN, PBEsol and RPBE, in our DFT code, 6 runs (113 atoms): 72 to 93 s each on one H100.", "r²SCAN relaxation of an element's crystal in our DFT code (12 atoms): 8 s on 8 vCPUs (AMD EPYC).", "PBEsol relaxation of an element's crystal in our DFT code (12 atoms): 7 s on 8 vCPUs (AMD EPYC).", "RPBE relaxation of an element's crystal in our DFT code (12 atoms): 7 s on 8 vCPUs (AMD EPYC).", "searches for lower electronic states, and single points in r²SCAN, PBEsol and RPBE, in our DFT code, 3 runs (112 atoms): 28 to 33 s each on one H200."]}